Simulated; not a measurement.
{"formula": "CaCe2Te4", "space_group": "I-42d", "property": "Bader charges", "method": {"name": "r²SCAN+rVV10, with Bader's analysis of the density", "program": "our DFT code", "known_error": "In our tests on over 100 crystals, our DFT code's and VASP's mean charges of an element differed by 0.01 e in the median, and by about 0.3 e at most, in perchlorates, where our DFT code's match a calculation with all the electrons."}, "notes": ["A Bader charge is not an oxidation state: in a salt it's usually smaller, and in an alloy it also counts how the atoms share the space.", "Our own script averages the atoms' charges, and gives any maximum of the density on a bond between two like atoms of a non-metal or metalloid to those atoms.", "The values leave out spin–orbit coupling.", "The remaining notes are on the crystal's structure and ground state.", "r²SCAN leaves the 4f electron of trivalent Ce at the Fermi level, which can make an insulator a metal. A partly filled 4f shell has several states in r²SCAN, and a calculation can end in one that is up to 0.1 eV per atom above the lowest.", "r²SCAN+rVV10 can choose the wrong magnetic order, or give one to a crystal that really has none."], "caution": "The crystal's structure or ground state is in some doubt; see the notes after the results.", "values": {"mean_charges_e": {"Ca": 1.47, "Ce": 1.67, "Te": -1.2}, "mean_basin_volumes_Å3": {"Ca": 14.8, "Ce": 22.2, "Te": 40.1}}, "structure": {"cell": {"a": 9.537, "c": 9.664}, "sites": [["Ca", "4a", 0, 0, 0], ["Ce", "8d", 0.3774, 0.25, 0.125], ["Te", "16e", 0.0738, 0.1795, 0.3032]], "relaxed_in": "r²SCAN+rVV10", "starting_structure": "a calculated one from the Materials Project"}, "ground_state": {"method": "r²SCAN+rVV10", "program": "our DFT code", "energy_above_hull_meV_per_atom": 21, "magnetic_order": "antiferromagnetic", "kind_of_order_is_decided_in_this_method": false}, "notes_on_the_results": {"notes": ["The remaining notes are on the crystal's structure and ground state.", "Learned potentials relaxed some other structures of this formula and put them higher, and DFT didn't calculate them, so one may still be lower.", "The magnetic order is undecided, since the states that were compared may fill their orbitals differently.", "Beside the open 4f shell of trivalent Ce, the gap in r²SCAN+rVV10 usually opens at the 4f levels, and one of this size was typically a third of HSE06's in our tests."]}, "run_times": {"this_property": ["Our DFT code, r²SCAN+rVV10 single point with Bader charges (14 atoms, 5×5×5 k-mesh, spin-polarised): 22 min on 16 vCPUs (Intel Xeon)."]}}